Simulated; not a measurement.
{"material": "amorphous SiO₂/largely crystalline HfO₂ with an oxide layer of 75% Ti and 25% Ho", "family": "dipole layers between amorphous silica and largely crystalline hafnia", "design": {"dopant": "Ho", "codopant": "Ti", "share": 75}, "added_cations_1e14_per_cm2": {"Ho": 1.81, "Ti": 5.44}, "method": "Learned potentials made this structure. NEP89 quenched the two films, and PET-MAD relaxed them, and then, with every mass set to 25 u, melted the middle of the stack at 5000 K, held it at 3200 K for 4.5 ps, cooled it to 1400 K in 9 ps and then to 100 K, and relaxed it. r²SCAN in our DFT code at 500 eV (PAW, Γ point, dipole correction) then relaxed it for up to 12 steps, towards 0.12 eV/Å. Atoms tagged 0 stayed where the potentials put them, and those tagged 2 moved as one body. The undoped stacks' and crystalline oxides' values were calculated beforehand in our DFT code, with the same PAW files. A threshold shift is the vacuum step of a blank, which is the same stack with a layer of HfO₂, less this stack's. The learned potential is poor for open 4f shells, so it melted Y in place of Ho, and only the DFT relaxation tells the two apart. There Ho is trivalent, with its 4f electrons held in the core, so their levels are left out of the gap.", "check_against_measurements": "This method missed its check: for six elements, differences between mean shifts were 0.32 V off, where 0.25 was allowed and predicting no change gives 0.44. That supports a large change's direction, and not its size. The other quantities are unchecked. No measured shift was compared for Ho. Measured with Ti alone, in other stacks: about +0.25 V for 1 nm of its oxide (Maeng et al., Applied Physics Letters 96, 082905, 2010).", "limits": "There is no silicon channel, gate metal or fixed charge, and the layer was put at the interface by hand. The potentials have no explicit long-range electrostatics. PET-MAD's energies favour large dipoles more than r²SCAN's do, so it probably exaggerates differences between layers. The slab's free faces can set its gap. The melt's height is fixed by an assumed volume for each oxide, which the added thickness mostly repeats.", "note": "This is one small glass. Its step scatters from glass to glass by 0.6 to 1.2 V, depending on the layer, so only the mean of many is a prediction. A state's shares are as our DFT code divides it among the atoms, and another division would give other shares.", "caution": "Some of these results are doubtful; see the notes after them.", "zero_of_the_shifts": "The blank only adds HfO₂ to HfO₂, which should shift nothing, yet its vacuum step lies 0.26 ± 0.05 V from that of the stack with no layer, for an unknown cause. So the zero of these shifts is unsure by about that much, and those from the blank were mostly more negative than the measured ones. This layer's mean shift is negative from the blank and positive from the stack with no layer, so the calculation doesn't show which way it moves a threshold.", "threshold_shift_of_all_cells_V": {"mean": -0.212, "standard_error": 0.063, "cells": 127, "mean_from_the_stack_with_no_layer": 0.057}, "r2SCAN": {"vacuum_step_hafnia_less_silica_eV": -0.257, "slab_gap_eV": 1.697, "highest_filled_state_shares": {"Si": 0.0, "O": 0.96, "Hf": 0.04, "Ho": 0.0, "Ti": 0.0}, "lowest_empty_state_shares": {"Si": 0.01, "O": 0.21, "Hf": 0.0, "Ho": 0.0, "Ti": 0.77}, "threshold_shift_V": -1.675, "largest_force_left_eV_per_angstrom": 0.097, "dopants": {"Ho": {"effective_coordination_number": 6.68, "oxygen_bond_angstrom": 2.291, "share_of_its_oxygens_on_Si": 0.27, "share_of_its_oxygens_on_Hf": 0.67}, "Ti": {"effective_coordination_number": 4.07, "oxygen_bond_angstrom": 1.845, "share_of_its_oxygens_on_Si": 0.39, "share_of_its_oxygens_on_Hf": 0.43}}, "Si_O_Si_bridges": 41, "oxygens_on_one_Si": 14, "O_O_bonds": 0}, "structure_from_the_learned_potentials": {"cell_angstrom": [10.5, 10.5, 29.0], "elements": "Si O O O O Si Si O O O Si O Si O O Si Si O Si Si O O O O O O O Si O O Si O O O O O O O Si O Si Si O O Si O Si O O O O Si O O O O Si O O O Si O O Si O O Si O O Si Si Si O Hf Hf O O O O O O O O Hf O Hf O O O O O Hf O Hf O Hf O O O O O Hf Hf O O Hf Hf O O O O O Hf Hf O O O O Hf Hf O O O O Hf Hf O O O O Hf Hf O O Hf Hf O Hf Hf O O O Hf O O Ho O O Ho O O Ti Ti O O O Ti O O Ti O O O O Ti O Ti", "tags": "00000101101101110010101010110010110000110110010101101101111000011010010022122212111111222121212112212111221211122211112212211211122222211221221111111111111111111111111", "positions_angstrom": [[2.89, 8.423, 5.852], [7.888, 6.806, 6.2], [8.286, 2.009, 7.178], [9.665, 8.575, 5.704], [4.387, 8.602, 5.276], [1.579, 1.472, 14.592], [6.776, 9.222, 8.733], [4.209, 3.52, 9.7], [6.775, 5.509, 14.534], [8.072, 8.752, 7.869], [0.207, 9.949, 12.438], [8.531, 3.736, 10.169], [1.938, 3.24, 6.919], [7.256, 10.436, 9.722], [0.625, 5.509, 13.609], [8.842, 5.315, 9.962], [1.843, 8.073, 8.393], [3.144, 2.26, 6.439], [9.032, 8.11, 13.925], [1.388, 6.0, 6.393], [5.964, 1.981, 10.615], [4.971, 0.527, 5.686], [1.287, 8.713, 12.447], [1.742, 9.541, 5.494], [7.635, 6.144, 10.653], [8.966, 5.626, 8.388], [10.1, 5.682, 10.976], [6.381, 7.036, 14.706], [0.643, 9.047, 7.852], [0.4, 2.81, 6.614], [0.573, 1.305, 10.12], [2.182, 4.626, 6.156], [3.882, 9.083, 11.736], [4.953, 3.608, 13.31], [7.006, 9.18, 5.441], [5.868, 2.868, 6.131], [1.496, 6.551, 7.925], [10.315, 5.756, 6.096], [2.556, 8.167, 11.508], [6.112, 8.149, 9.786], [8.16, 8.385, 6.275], [6.928, 0.786, 11.081], [8.208, 1.559, 11.73], [10.125, 0.452, 6.224], [8.85, 5.644, 6.764], [2.18, 1.581, 10.08], [0.329, 9.528, 6.314], [2.124, 8.169, 9.963], [4.987, 1.571, 8.19], [0.035, 2.467, 11.101], [2.737, 6.765, 12.26], [9.874, 1.693, 7.196], [0.23, 10.429, 10.907], [3.063, 0.873, 14.899], [2.157, 7.042, 5.416], [8.957, 6.727, 13.103], [9.856, 5.453, 12.6], [2.345, 3.986, 11.272], [9.248, 9.332, 12.848], [5.635, 9.435, 7.606], [4.702, 1.822, 6.598], [6.578, 3.609, 8.492], [3.113, 8.473, 7.469], [9.042, 2.926, 11.476], [0.808, 1.243, 16.031], [1.97, 3.516, 8.504], [2.65, 3.164, 9.928], [10.328, 1.296, 8.68], [8.047, 4.34, 6.3], [5.487, 2.681, 9.26], [7.188, 3.207, 7.022], [5.518, 9.542, 5.993], [3.548, 2.088, 21.896], [0.048, 0.618, 23.289], [10.49, 4.379, 19.6], [7.044, 2.088, 21.901], [5.293, 4.575, 23.666], [5.299, 7.017, 23.717], [5.389, 0.929, 19.702], [5.3, 9.825, 23.662], [10.266, 8.327, 17.824], [3.634, 6.569, 17.877], [8.94, 8.708, 20.066], [5.267, 7.779, 18.087], [0.737, 0.49, 13.56], [1.578, 2.11, 18.24], [0.045, 4.616, 21.709], [0.042, 7.339, 21.904], [0.053, 9.867, 21.705], [6.226, 10.368, 12.222], [1.801, 9.822, 23.66], [3.525, 5.084, 16.435], [3.545, 4.617, 21.71], [1.698, 7.294, 18.011], [0.046, 2.091, 21.903], [7.193, 4.598, 19.572], [1.775, 8.506, 19.737], [3.546, 7.337, 21.906], [8.794, 4.576, 23.664], [6.656, 1.0, 17.176], [7.05, 7.335, 21.898], [3.842, 10.341, 19.554], [8.441, 7.567, 18.609], [6.623, 6.502, 18.849], [1.8, 1.764, 23.712], [3.549, 0.618, 23.287], [5.438, 2.324, 18.302], [8.792, 7.02, 23.724], [1.94, 9.058, 16.337], [10.334, 3.142, 18.043], [8.74, 3.433, 20.172], [3.552, 9.862, 21.706], [7.046, 5.869, 23.293], [8.794, 3.206, 22.191], [5.437, 3.616, 19.85], [10.234, 0.44, 18.104], [4.248, 9.522, 17.54], [5.027, 3.788, 16.409], [7.045, 0.62, 23.292], [8.796, 8.455, 22.189], [3.553, 1.623, 17.97], [1.794, 4.572, 23.665], [8.8, 9.828, 23.657], [4.936, 8.588, 19.873], [3.624, 4.854, 12.498], [1.796, 8.453, 22.188], [3.54, 8.76, 14.3], [1.652, 3.213, 19.917], [9.814, 3.99, 15.608], [5.294, 1.769, 23.719], [5.295, 3.208, 22.191], [5.299, 8.454, 22.19], [1.79, 7.014, 23.718], [7.047, 9.865, 21.708], [0.041, 5.868, 23.294], [0.004, 9.86, 16.373], [1.126, 5.898, 19.068], [1.797, 3.206, 22.189], [3.543, 5.867, 23.296], [8.985, 5.75, 19.049], [8.794, 1.768, 23.718], [7.047, 4.613, 21.71], [0.237, 9.776, 19.648], [5.883, 7.634, 13.154], [7.664, 8.112, 14.846], [1.846, 7.33, 14.362], [8.697, 0.053, 15.761], [5.51, 10.032, 14.984], [8.691, 2.379, 16.703], [9.099, 4.002, 12.7], [7.296, 2.634, 14.967], [3.624, 9.868, 15.761], [5.038, 9.346, 13.166], [5.376, 7.215, 15.943], [1.566, 2.993, 14.139], [7.12, 8.728, 17.501], [6.98, 10.095, 16.199], [1.844, 0.553, 19.6], [1.499, 6.179, 16.229], [6.048, 3.787, 14.762], [10.281, 8.273, 14.935], [7.226, 3.441, 17.951], [4.952, 5.762, 11.26], [2.14, 3.721, 16.732], [0.901, 4.387, 15.264], [3.283, 5.454, 14.498], [6.172, 6.983, 11.169]]}, "structure_after_r2SCAN": {"cell_angstrom": [10.5, 10.5, 29.0], "elements": "Si O O O O Si Si O O O Si O Si O O Si Si O Si Si O O O O O O O Si O O Si O O O O O O O Si O Si Si O O Si O Si O O O O Si O O O O Si O O O Si O O Si O O Si O O Si Si Si O Hf Hf O O O O O O O O Hf O Hf O O O O O Hf O Hf O Hf O O O O O Hf Hf O O Hf Hf O O O O O Hf Hf O O O O Hf Hf O O O O Hf Hf O O O O Hf Hf O O Hf Hf O Hf Hf O O O Hf O O Ho O O Ho O O Ti Ti O O O Ti O O Ti O O O O Ti O Ti", "tags": "00000101101101110010101010110010110000110110010101101101111000011010010022122212111111222121212112212111221211122211112212211211122222211221221111111111111111111111111", "positions_angstrom": [[2.89, 8.423, 5.852], [7.888, 6.806, 6.2], [8.286, 2.009, 7.178], [9.665, 8.575, 5.704], [4.387, 8.602, 5.276], [1.6, 1.438, 14.393], [6.776, 9.222, 8.733], [4.21, 3.491, 9.722], [6.808, 5.43, 14.281], [8.072, 8.752, 7.869], [0.171, 9.897, 12.341], [8.66, 3.622, 10.062], [1.938, 3.24, 6.919], [7.264, 10.458, 9.665], [0.666, 5.494, 13.486], [8.864, 5.226, 9.928], [1.843, 8.073, 8.393], [3.144, 2.26, 6.439], [9.022, 8.049, 13.777], [1.388, 6.0, 6.393], [6.009, 1.99, 10.612], [4.971, 0.527, 5.686], [1.301, 8.712, 12.422], [1.742, 9.541, 5.494], [7.604, 5.946, 10.634], [8.966, 5.626, 8.388], [10.131, 5.641, 10.89], [6.387, 6.941, 14.521], [0.643, 9.047, 7.852], [0.4, 2.81, 6.614], [0.615, 1.25, 10.088], [2.182, 4.626, 6.156], [3.86, 9.156, 11.655], [4.943, 3.572, 13.099], [7.006, 9.18, 5.441], [5.868, 2.868, 6.131], [1.496, 6.551, 7.925], [10.315, 5.756, 6.096], [2.568, 8.196, 11.473], [6.172, 8.125, 9.779], [8.16, 8.385, 6.275], [6.967, 0.778, 11.04], [8.27, 1.503, 11.678], [10.125, 0.452, 6.224], [8.85, 5.644, 6.764], [2.22, 1.534, 10.026], [0.329, 9.528, 6.314], [2.105, 8.182, 9.947], [4.987, 1.571, 8.19], [0.113, 2.374, 11.126], [2.765, 6.782, 12.18], [9.874, 1.693, 7.196], [0.257, 10.348, 10.805], [3.075, 0.782, 14.525], [2.157, 7.042, 5.416], [8.956, 6.662, 12.973], [9.886, 5.409, 12.504], [2.286, 3.969, 11.219], [9.214, 9.255, 12.684], [5.635, 9.435, 7.606], [4.702, 1.822, 6.598], [6.578, 3.609, 8.492], [3.113, 8.473, 7.469], [9.114, 2.857, 11.419], [0.919, 1.204, 15.875], [1.97, 3.516, 8.504], [2.649, 3.128, 9.909], [10.328, 1.296, 8.68], [8.047, 4.34, 6.3], [5.497, 2.673, 9.265], [7.188, 3.207, 7.022], [5.518, 9.542, 5.993], [3.554, 2.036, 21.6], [0.053, 0.566, 22.993], [10.495, 4.314, 19.315], [7.049, 2.035, 21.604], [5.299, 4.523, 23.369], [5.304, 6.964, 23.42], [5.365, 0.893, 19.432], [5.305, 9.773, 23.366], [10.33, 8.304, 17.585], [3.661, 6.523, 17.699], [8.956, 8.592, 19.773], [5.301, 7.724, 17.887], [0.613, 0.472, 13.469], [1.634, 2.091, 17.947], [0.05, 4.564, 21.412], [0.048, 7.287, 21.607], [0.059, 9.815, 21.408], [6.286, 10.323, 12.15], [1.806, 9.77, 23.364], [3.58, 5.072, 16.245], [3.551, 4.564, 21.414], [1.733, 7.249, 17.855], [0.052, 2.038, 21.606], [7.208, 4.553, 19.284], [1.794, 8.502, 19.511], [3.552, 7.285, 21.61], [8.8, 4.523, 23.368], [6.73, 0.936, 16.982], [7.056, 7.283, 21.601], [3.832, 10.288, 19.305], [8.49, 7.485, 18.294], [6.665, 6.479, 18.649], [1.806, 1.712, 23.416], [3.554, 0.566, 22.991], [5.454, 2.268, 18.018], [8.798, 6.968, 23.427], [1.943, 9.028, 16.075], [10.373, 3.081, 17.75], [8.75, 3.383, 19.868], [3.558, 9.81, 21.409], [7.052, 5.817, 22.996], [8.8, 3.153, 21.895], [5.447, 3.582, 19.532], [10.091, 0.388, 17.842], [4.231, 9.44, 17.319], [5.039, 3.737, 16.166], [7.051, 0.568, 22.995], [8.801, 8.403, 21.892], [3.593, 1.537, 17.6], [1.799, 4.52, 23.368], [8.806, 9.776, 23.36], [4.952, 8.554, 19.633], [3.613, 4.85, 12.374], [1.801, 8.401, 21.892], [3.628, 8.638, 14.206], [1.675, 3.171, 19.624], [9.793, 3.948, 15.4], [5.3, 1.716, 23.422], [5.301, 3.155, 21.894], [5.305, 8.401, 21.893], [1.796, 6.962, 23.422], [7.052, 9.813, 21.411], [0.047, 5.816, 22.998], [0.013, 9.847, 16.141], [1.134, 5.888, 18.921], [1.802, 3.154, 21.892], [3.549, 5.815, 23.0], [9.012, 5.64, 18.611], [8.8, 1.716, 23.422], [7.053, 4.561, 21.413], [0.207, 9.741, 19.366], [5.866, 7.572, 13.008], [7.648, 8.041, 14.677], [1.854, 7.309, 14.26], [8.725, 0.015, 15.472], [5.525, 10.009, 14.824], [8.699, 2.32, 16.501], [9.126, 3.965, 12.605], [7.298, 2.547, 14.735], [3.607, 9.851, 15.58], [5.058, 9.324, 13.055], [5.397, 7.048, 15.772], [1.569, 2.968, 13.969], [7.142, 8.671, 17.249], [7.033, 10.05, 15.978], [1.832, 0.497, 19.24], [1.514, 6.126, 16.074], [6.064, 3.713, 14.54], [10.274, 8.202, 14.774], [7.234, 3.406, 17.646], [4.899, 5.754, 11.093], [2.194, 3.701, 16.53], [0.895, 4.348, 15.119], [3.306, 5.458, 14.337], [6.187, 6.891, 11.102]]}, "notes_on_the_results": {"known_limit": "Where our DFT code holds a lanthanide's 4f shell in the core, it uses pslibrary's PAW files with an added f projector. That projector was set by agreement with VASP, so a repeat in VASP isn't wholly independent. "}, "run_times": ["melt and quench of 2 cells with the learned potential PET-MAD, 64 runs (167 atoms): 1,998 to 6,622 s each on 4 vCPUs (AMD EPYC, Intel Xeon).", "r²SCAN relaxation in our DFT code, 128 runs (167 atoms): 124 to 1,223 s each on 16 vCPUs (AMD EPYC, Intel Xeon).", "HSE06 single point in our DFT code, 4 runs (167 atoms): 518 to 1,206 s each on 16 vCPUs (AMD EPYC, Intel Xeon)."]}